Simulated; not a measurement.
{"material": "amorphous SiO₂/largely crystalline HfO₂ with an oxide layer of 50% Al and 50% Ca", "family": "dipole layers between amorphous silica and largely crystalline hafnia", "design": {"dopant": "Ca", "codopant": "Al", "share": 50}, "added_cations_1e14_per_cm2": {"Al": 3.63, "Ca": 3.63}, "method": "Learned potentials made this structure. NEP89 quenched the two films, and PET-MAD relaxed them, and then, with every mass set to 25 u, melted the middle of the stack at 5000 K, held it at 3200 K for 4.5 ps, cooled it to 1400 K in 9 ps and then to 100 K, and relaxed it. r²SCAN at 500 eV (PAW, Γ point, dipole correction) then relaxed it for up to 12 steps, towards 0.12 eV/Å. Atoms tagged 0 stayed where the potentials put them, and those tagged 2 moved as one body. The undoped stacks' and crystalline oxides' values were calculated beforehand in the DFT code, with the same PAW files. A threshold shift is the vacuum step of a blank, which is the same stack with a layer of HfO₂, less this stack's.", "check_against_measurements": "This method missed its check: for six elements, differences between mean shifts were 0.32 V off, where 0.25 was allowed and predicting no change gives 0.44. That supports a large change's direction, and not its size. The other quantities are unchecked. Measured with Al alone, in other stacks: +40 mV for each 10¹⁴/cm² (Suarez-Segovia et al., IEEE Electron Device Letters), and +0.12 V for 0.56 nm of its oxide (Zheng et al., IEEE Transactions on Electron Devices, 2022). No measured shift was compared for Ca.", "limits": "There is no silicon channel, gate metal or fixed charge, and the layer was put at the interface by hand. The potentials have no explicit long-range electrostatics. PET-MAD's energies favour large dipoles more than r²SCAN's do, so it probably exaggerates differences between layers. The slab's free faces can set its gap. The melt's height is fixed by an assumed volume for each oxide, which the added thickness mostly repeats.", "note": "This is one small glass. Its step scatters from glass to glass by 0.6 to 1.2 V, depending on the layer, so only the mean of many is a prediction. A state's shares are as the DFT code divides it among the atoms, and another division would give other shares.", "zero_of_the_shifts": "The blank only adds HfO₂ to HfO₂, which should shift nothing, yet its vacuum step lies 0.26 ± 0.05 V from that of the stack with no layer, for an unknown cause. So the zero of these shifts is unsure by about that much, and those from the blank were mostly more negative than the measured ones.", "threshold_shift_of_all_cells_V": {"mean": -0.407, "standard_error": 0.08, "cells": 128, "mean_from_the_stack_with_no_layer": -0.143}, "r2SCAN": {"vacuum_step_hafnia_less_silica_eV": -3.24, "slab_gap_eV": 2.28, "highest_filled_state_shares": {"Si": 0.05, "O": 0.94, "Hf": 0.0, "Ca": 0.01, "Al": 0.0}, "lowest_empty_state_shares": {"Si": 0.0, "O": 0.39, "Hf": 0.61, "Ca": 0.0, "Al": 0.0}, "threshold_shift_V": 2.619, "largest_force_left_eV_per_angstrom": 0.088, "dopants": {"Al": {"effective_coordination_number": 4.13, "oxygen_bond_angstrom": 1.811, "share_of_its_oxygens_on_Si": 0.38, "share_of_its_oxygens_on_Hf": 0.62}, "Ca": {"effective_coordination_number": 4.35, "oxygen_bond_angstrom": 2.293, "share_of_its_oxygens_on_Si": 0.65, "share_of_its_oxygens_on_Hf": 0.41}}, "Si_O_Si_bridges": 41, "oxygens_on_one_Si": 15, "O_O_bonds": 0}, "structure_from_the_learned_potentials": {"cell_angstrom": [10.5, 10.5, 29.0], "elements": "Si O O Si Si O O O O Si O O O Si O Si O Si O O O O Si O Si Si Si Si O O Si O O O Si Si Si Si O O O O Si O O O Si O O O O O O O O Si O O O O O O O O O Si O Si O Si O Si O O O Hf O O Hf O Hf Hf Hf O O Hf Hf O Hf O O O Hf O Hf O O O O O Hf Hf O O Hf O Hf O O O O O O Hf Hf O O Hf O O O O O Hf O Hf O O O Hf O Hf O O O Hf Hf O O Hf O O O O Ca Ca Ca O O O Al Al Al O O O O O Al O O Ca", "tags": "011110101110101011011100011100110011010010000101001111111101111000100001212211212121211222211211112122212211112111122122121122222212211212112121111111111111111111", "positions_angstrom": [[6.169, 8.598, 8.643], [1.238, 9.206, 13.234], [10.017, 3.266, 9.615], [0.55, 7.71, 13.081], [6.061, 2.509, 14.022], [3.147, 6.063, 6.884], [2.717, 5.044, 10.983], [7.966, 6.501, 6.14], [5.61, 8.154, 10.143], [7.882, 7.873, 13.825], [1.776, 3.747, 13.622], [3.481, 0.656, 8.303], [4.884, 2.892, 15.035], [1.668, 5.991, 7.574], [5.561, 1.518, 12.83], [1.436, 3.488, 6.275], [2.736, 0.663, 14.274], [1.665, 1.213, 15.383], [7.749, 8.847, 8.834], [6.49, 4.047, 13.431], [5.094, 1.018, 10.338], [1.517, 7.11, 11.839], [9.06, 3.06, 6.62], [9.16, 4.525, 7.265], [2.323, 1.757, 8.491], [9.618, 3.983, 10.974], [3.535, 3.625, 10.697], [1.445, 6.032, 10.562], [2.502, 4.258, 5.262], [5.231, 5.897, 5.484], [8.879, 7.885, 9.533], [8.066, 4.253, 11.155], [0.892, 1.212, 9.013], [1.892, 6.64, 9.054], [6.666, 7.515, 11.236], [0.287, 3.155, 13.72], [6.396, 6.218, 6.628], [2.798, 9.773, 13.44], [6.425, 4.864, 7.565], [9.197, 1.808, 7.654], [7.994, 6.968, 10.572], [5.918, 7.503, 7.483], [6.14, 3.351, 6.988], [2.119, 2.193, 6.939], [5.834, 2.175, 8.057], [2.966, 3.008, 9.32], [3.899, 4.96, 5.911], [9.47, 8.032, 12.961], [10.445, 3.09, 5.68], [4.702, 3.563, 6.239], [3.608, 8.523, 14.012], [3.554, 10.277, 12.068], [0.021, 5.357, 10.837], [10.138, 3.07, 12.252], [5.92, 6.21, 11.828], [4.375, 1.161, 11.772], [3.318, 2.414, 11.782], [8.988, 0.942, 10.185], [7.493, 2.953, 6.105], [5.098, 3.941, 10.736], [8.018, 9.143, 14.871], [10.053, 8.63, 10.25], [0.862, 0.496, 19.041], [9.209, 6.753, 8.472], [0.376, 6.528, 6.653], [5.028, 0.92, 8.722], [6.402, 7.129, 14.25], [9.854, 1.72, 9.136], [5.696, 10.062, 8.222], [9.309, 6.097, 7.023], [1.32, 4.409, 7.634], [9.962, 5.737, 15.098], [7.418, 10.158, 21.921], [9.207, 8.901, 20.042], [2.164, 2.422, 23.686], [5.668, 3.794, 22.211], [1.276, 5.798, 19.166], [2.443, 5.214, 16.29], [3.92, 6.378, 23.314], [6.908, 1.224, 17.786], [2.168, 3.792, 22.213], [5.606, 10.149, 18.348], [9.167, 9.044, 22.214], [7.194, 8.698, 18.002], [5.671, 5.232, 23.737], [3.174, 3.974, 14.958], [0.346, 7.367, 19.649], [7.417, 7.632, 21.729], [0.42, 6.379, 23.314], [0.415, 7.631, 21.729], [9.168, 7.674, 23.687], [5.616, 8.796, 20.074], [2.164, 9.754, 18.08], [5.67, 10.482, 23.736], [2.2, 4.412, 18.015], [5.775, 1.037, 19.925], [7.594, 4.012, 18.132], [9.142, 3.624, 20.115], [2.165, 7.672, 23.689], [5.792, 5.489, 16.296], [2.167, 9.043, 22.215], [7.42, 6.379, 23.313], [3.913, 7.631, 21.73], [3.745, 5.696, 18.683], [0.418, 1.13, 23.311], [0.418, 10.157, 21.923], [0.224, 2.345, 19.646], [4.217, 5.452, 14.055], [3.663, 0.543, 18.573], [0.194, 3.608, 18.085], [0.414, 2.381, 21.727], [5.986, 6.345, 19.347], [9.025, 6.378, 19.119], [7.405, 2.332, 19.483], [7.461, 7.638, 19.612], [9.168, 10.482, 23.737], [3.912, 2.381, 21.728], [5.61, 4.768, 18.102], [0.42, 4.908, 21.924], [2.169, 10.481, 23.738], [2.191, 3.129, 19.938], [5.665, 2.424, 23.682], [9.857, 5.766, 16.725], [4.057, 7.402, 19.59], [2.171, 5.231, 23.738], [3.918, 1.13, 23.312], [9.165, 2.424, 23.683], [3.918, 4.907, 21.924], [5.666, 7.673, 23.685], [9.168, 3.795, 22.211], [5.661, 10.044, 16.308], [7.419, 1.13, 23.31], [3.917, 10.157, 21.924], [8.622, 6.586, 14.731], [0.363, 8.609, 18.083], [5.668, 9.045, 22.213], [4.112, 2.212, 19.637], [7.414, 2.383, 21.726], [5.681, 3.587, 20.032], [7.494, 0.307, 16.0], [9.169, 5.232, 23.737], [1.544, 10.417, 16.35], [7.419, 4.91, 21.921], [2.221, 8.5, 19.982], [4.881, 7.985, 15.736], [9.097, 8.072, 16.626], [3.82, 6.849, 12.451], [2.203, 2.513, 16.174], [7.153, 8.554, 12.405], [3.944, 8.541, 17.919], [5.916, 5.454, 14.52], [9.723, 10.179, 18.726], [6.459, 4.528, 11.623], [9.029, 1.116, 19.568], [4.102, 3.349, 17.974], [0.336, 1.692, 14.49], [7.334, 1.797, 14.712], [9.909, 4.217, 14.595], [9.27, 4.777, 18.208], [9.135, 10.344, 17.077], [0.658, 6.658, 14.364], [9.298, 10.063, 11.715]]}, "structure_after_r2SCAN": {"cell_angstrom": [10.5, 10.5, 29.0], "elements": "Si O O Si Si O O O O Si O O O Si O Si O Si O O O O Si O Si Si Si Si O O Si O O O Si Si Si Si O O O O Si O O O Si O O O O O O O O Si O O O O O O O O O Si O Si O Si O Si O O O Hf O O Hf O Hf Hf Hf O O Hf Hf O Hf O O O Hf O Hf O O O O O Hf Hf O O Hf O Hf O O O O O O Hf Hf O O Hf O O O O O Hf O Hf O O O Hf O Hf O O O Hf Hf O O Hf O O O O Ca Ca Ca O O O Al Al Al O O O O O Al O O Ca", "tags": "011110101110101011011100011100110011010010000101001111111101111000100001212211212121211222211211112122212211112111122122121122222212211212112121111111111111111111", "positions_angstrom": [[6.169, 8.598, 8.643], [1.202, 9.328, 13.16], [10.034, 3.267, 9.62], [0.537, 7.814, 13.035], [6.039, 2.651, 14.016], [3.147, 6.063, 6.884], [2.73, 5.108, 10.986], [7.966, 6.501, 6.14], [5.617, 8.162, 10.147], [7.874, 8.028, 13.81], [1.712, 3.89, 13.606], [3.481, 0.656, 8.303], [4.81, 3.016, 14.974], [1.668, 5.991, 7.574], [5.603, 1.625, 12.826], [1.436, 3.488, 6.275], [2.647, 0.808, 14.26], [1.641, 1.401, 15.402], [7.749, 8.847, 8.834], [6.466, 4.178, 13.421], [5.11, 1.064, 10.34], [1.505, 7.171, 11.825], [9.06, 3.06, 6.62], [9.16, 4.525, 7.265], [2.323, 1.757, 8.491], [9.608, 3.999, 10.959], [3.55, 3.698, 10.668], [1.438, 6.062, 10.561], [2.502, 4.258, 5.262], [5.231, 5.897, 5.484], [8.902, 7.907, 9.514], [8.059, 4.289, 11.129], [0.892, 1.212, 9.013], [1.892, 6.64, 9.054], [6.701, 7.579, 11.237], [0.228, 3.28, 13.715], [6.396, 6.218, 6.628], [2.744, 9.922, 13.425], [6.425, 4.864, 7.565], [9.197, 1.808, 7.654], [8.03, 7.017, 10.596], [5.918, 7.503, 7.483], [6.14, 3.351, 6.988], [2.119, 2.193, 6.939], [5.834, 2.175, 8.057], [2.958, 3.016, 9.333], [3.899, 4.96, 5.911], [9.454, 8.125, 12.936], [10.445, 3.09, 5.68], [4.702, 3.563, 6.239], [3.53, 8.667, 14.026], [3.56, 10.402, 12.089], [0.03, 5.369, 10.871], [10.087, 3.083, 12.257], [5.962, 6.291, 11.883], [4.409, 1.264, 11.771], [3.371, 2.529, 11.807], [8.951, 0.972, 10.17], [7.493, 2.953, 6.105], [5.111, 4.044, 10.683], [8.046, 9.322, 14.826], [10.081, 8.653, 10.221], [0.911, 0.637, 19.066], [9.209, 6.753, 8.472], [0.376, 6.528, 6.653], [5.028, 0.92, 8.722], [6.385, 7.319, 14.262], [9.854, 1.72, 9.136], [5.696, 10.062, 8.222], [9.309, 6.097, 7.023], [1.32, 4.409, 7.634], [9.929, 5.883, 15.065], [7.468, 10.289, 21.906], [9.251, 9.058, 20.032], [2.214, 2.553, 23.672], [5.718, 3.925, 22.196], [1.319, 5.959, 19.124], [2.49, 5.396, 16.273], [3.97, 6.508, 23.299], [6.949, 1.372, 17.778], [2.218, 3.923, 22.199], [5.645, 10.306, 18.338], [9.217, 9.175, 22.199], [7.252, 8.853, 17.991], [5.72, 5.363, 23.723], [3.152, 4.156, 14.885], [0.395, 7.513, 19.63], [7.466, 7.763, 21.715], [0.47, 6.51, 23.299], [0.465, 7.762, 21.715], [9.218, 7.804, 23.672], [5.665, 8.94, 20.064], [2.207, 9.91, 18.086], [5.719, 10.613, 23.722], [2.246, 4.56, 17.968], [5.825, 1.192, 19.917], [7.642, 4.168, 18.122], [9.192, 3.764, 20.115], [2.215, 7.803, 23.674], [5.791, 5.608, 16.251], [2.217, 9.174, 22.2], [7.469, 6.51, 23.298], [3.962, 7.762, 21.716], [3.792, 5.829, 18.686], [0.468, 1.26, 23.297], [0.468, 10.288, 21.909], [0.272, 2.498, 19.628], [4.202, 5.641, 14.017], [3.703, 0.689, 18.587], [0.228, 3.767, 18.075], [0.464, 2.511, 21.713], [6.036, 6.508, 19.29], [9.073, 6.523, 19.11], [7.452, 2.481, 19.457], [7.512, 7.785, 19.584], [9.218, 10.613, 23.722], [3.961, 2.511, 21.713], [5.648, 4.916, 18.064], [0.469, 5.039, 21.91], [2.218, 10.612, 23.723], [2.237, 3.278, 19.928], [5.715, 2.555, 23.668], [9.868, 5.905, 16.696], [4.111, 7.543, 19.566], [2.22, 5.362, 23.724], [3.968, 1.261, 23.297], [9.215, 2.555, 23.668], [3.968, 5.038, 21.909], [5.715, 7.804, 23.671], [9.218, 3.925, 22.197], [5.704, 10.196, 16.305], [7.468, 1.261, 23.295], [3.967, 10.287, 21.909], [8.592, 6.752, 14.746], [0.408, 8.762, 18.074], [5.717, 9.175, 22.198], [4.156, 2.37, 19.617], [7.463, 2.514, 21.712], [5.729, 3.74, 20.02], [7.53, 0.464, 15.988], [9.219, 5.363, 23.722], [1.554, 10.623, 16.401], [7.469, 5.04, 21.907], [2.274, 8.646, 19.981], [4.849, 8.146, 15.705], [9.182, 8.264, 16.558], [3.838, 7.039, 12.376], [2.205, 2.71, 16.167], [7.151, 8.664, 12.376], [3.982, 8.686, 17.905], [5.908, 5.626, 14.463], [9.775, 10.328, 18.712], [6.462, 4.608, 11.595], [9.078, 1.27, 19.54], [4.149, 3.488, 17.954], [0.278, 1.867, 14.573], [7.309, 1.99, 14.763], [9.833, 4.38, 14.53], [9.311, 4.935, 18.17], [9.176, 10.5, 17.069], [0.635, 6.804, 14.358], [9.357, 10.123, 11.673]]}, "run_times": ["melt and quench of 2 cells with the learned potential PET-MAD, 64 runs (162 atoms): 1,917 to 4,628 s each on 4 vCPUs (AMD EPYC, Intel Xeon).", "r²SCAN relaxation, 128 runs (162 atoms): 103 to 1,247 s each on 16 vCPUs (AMD EPYC, Intel Xeon).", "HSE06 single point, 4 runs (162 atoms): 404 to 486 s each on 16 vCPUs (AMD EPYC)."]}